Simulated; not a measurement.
{"formula": "SrGaGeH", "space_group": "P3m1", "property": "lattice thermal conductivity", "of": {"temperature_K": 300}, "method": {"name": "the phonons' Boltzmann equation with three-phonon, four-phonon and isotope scattering, and wave-like tunnelling between branches, on forces from r²SCAN", "program": "The DFT code, phono3py 4.13 and FourPhonon 1.3, with our own scripts for the force constants", "known_error": "In our test of r²SCAN near 300 K on 44 crystals that are bonded in three dimensions, it lay typically 13% above single crystals' measured values and 50% above polycrystals', and one in ten was off by a factor of 2. None of those was a metal or a magnet, or held hydrogen."}, "notes": ["The crystal is taken as perfectly ordered, and any mixing of its elements on one kind of site, as in a solid solution, would usually lower the conductivity, and greatly if their masses differ widely.", "The conductivity is a mean over directions, for the perfect lattice as it is at 0 K, whether or not that survives to this temperature.", "The force constants were fitted to the forces in 150 randomly displaced supercells, with Born charges found by perturbation theory with r²SCAN.", "The strongest bonds set the cubic forces' share, which says little of a loosely held atom.", "The carriers' medians are weighted by the heat that each mode carries, and that of the free path needn't be the product of the other two. These medians follow whichever modes still carry the heat, so more scattering can raise them.", "Branches are counted from the lowest at each wavevector.", "The phonons' mesh has 3,757 wavevectors, and a listed mode's share of the heat is that of all its equivalent wavevectors together. The modes nearest Γ also stand for the longer waves that the mesh misses, so their shares, and those of the lowest frequencies, depend on the mesh.", "Tunnelling between branches is in the conductivity, and is left out of the shares of the heat and of the medians.", "The grains' walls are taken to scatter every phonon. The values by axis within one grain include tunnelling.", "Hydrogen's zero-point motion is large, and its effect on the force constants is left out. In our test, r²SCAN gave LiH 1.5 times its measured conductivity, and NaH 3 times a pressed pellet's.", "Wavevectors q are in the reciprocal axes of the conventional cell."], "structure": {"cell": {"a": 4.212, "c": 4.993}, "sites": [["Sr", "1a", 0, 0, 0], ["Ga", "1b", "1/3", "2/3", 0.4447], ["Ge", "1c", "2/3", "1/3", 0.562], ["H", "1b", "1/3", "2/3", 0.0981]], "relaxed_in": "r²SCAN", "starting_structure": "a calculated one from the Materials Project"}, "values": {"conductivity_W_per_m_K": 8.6, "conductivity_by_axis_W_per_m_K": {"a": 9.9, "b": 9.9, "c": 6.1}, "isotopically_pure_conductivity_W_per_m_K": 8.9, "conductivity_in_100_nm_grains_W_per_m_K": 6.2, "conductivity_by_axis_within_one_100_nm_grain_W_per_m_K": {"a": 7.2, "b": 7.2, "c": 4.3}, "frequency_below_which_heat_is_carried_in_100_nm_grains_cm-1": {"50%": 80, "90%": 137}, "percent_of_heat_by_the_lowest_three_branches_in_100_nm_grains": 74, "lattice_thermal_diffusivity_mm2_per_s": 5.2, "isochoric_heat_capacity_MJ_per_m3_K": 1.67, "heat_carriers": {"median_free_path_nm": 30, "median_speed_km_per_s": 2.3, "median_lifetime_ps": 12, "percent_of_heat_capacity_that_carries_half_the_heat": 4.3}, "frequency_below_which_heat_is_carried_cm-1": {"50%": 74, "90%": 129}, "percent_of_heat_by_frequency_cm-1": {"0 to 20": 6, "20 to 40": 13, "40 to 60": 15, "60 to 80": 24, "80 to 100": 20, "100 to 120": 9, "120 to 140": 6, "140 to 160": 2, "160 to 180": 1, "over 180": 5}, "percent_of_heat_by_branch": {"1": 21, "2": 28, "3": 30, "4": 7, "5": 4, "6": 4, "7 to 12": 5}, "modes_that_carry_the_most_heat": [{"branch": 3, "at": "q = (1/17, 0, 0)", "equivalent_wavevectors": 6, "frequency_cm-1": 28, "speed_km_per_s": 5.3, "lifetime_ps": 47, "percent_of_heat": 2.4}, {"branch": 3, "at": "q = (1/17, 0, 1/13)", "equivalent_wavevectors": 6, "frequency_cm-1": 32, "speed_km_per_s": 4.3, "lifetime_ps": 46, "percent_of_heat": 1.4}, {"branch": 2, "at": "q = (1/17, 0, 0)", "equivalent_wavevectors": 6, "frequency_cm-1": 17, "speed_km_per_s": 3.3, "lifetime_ps": 67, "percent_of_heat": 1.3}, {"branch": 2, "at": "q = (0, 1/17, 1/13)", "equivalent_wavevectors": 6, "frequency_cm-1": 18, "speed_km_per_s": 2.4, "lifetime_ps": 110, "percent_of_heat": 1.1}, {"branch": 1, "at": "q = (0, 1/17, 1/13)", "equivalent_wavevectors": 6, "frequency_cm-1": 18, "speed_km_per_s": 2.4, "lifetime_ps": 110, "percent_of_heat": 1.0}, {"branch": 3, "at": "q = (0, 0, 1/13)", "equivalent_wavevectors": 2, "frequency_cm-1": 19, "speed_km_per_s": 3.7, "lifetime_ps": 110, "percent_of_heat": 1.0}, {"branch": 3, "at": "q = (1/17, 1/17, 1/13)", "equivalent_wavevectors": 12, "frequency_cm-1": 53, "speed_km_per_s": 4.9, "lifetime_ps": 14, "percent_of_heat": 0.9}, {"branch": 2, "at": "q = (1/17, 1/17, 1/13)", "equivalent_wavevectors": 12, "frequency_cm-1": 33, "speed_km_per_s": 3.5, "lifetime_ps": 27, "percent_of_heat": 0.9}], "heat_capacity_weighted_anharmonic_linewidth_percent_of_frequency": 0.88, "cubic_forces_at_classical_thermal_displacements_percent_of_harmonic": 20, "four_phonon_percent_of_heat_carrying_phonons_scattering": 9, "tunnelling_percent_of_conductivity": 1}, "ground_state": {"method": "r²SCAN", "program": "dft", "energy_above_hull_meV_per_atom": 0, "magnetic_order": "none"}, "notes_on_the_results": {"notes": ["The conductivity would be 11% higher without four-phonon scattering, and 3% lower in the relaxation-time approximation.", "Our own correction for the longest sound waves, which phono3py's mesh samples poorly, gives 5% of the conductivity.", "By the fitted force constants, the lowest optical mode at Γ is 116 cm⁻¹, moving the atoms mostly perpendicular to c, with 62% of its kinetic energy on Sr, 20% on Ge and 19% on Ga; and the lowest mode of the waves that double the cell, at L, is 69 cm⁻¹, moving the atoms mostly perpendicular to c, with 38% of its kinetic energy on Sr, 31% on Ga and 30% on Ge. A mode can be low because its atoms are heavy, so these shares needn't show which atom is held most loosely.", "A separate calculation of its harmonic spectrum, by frozen waves, found no imaginary mode at its own wavevectors.", "The remaining notes are on the crystal's structure and ground state.", "At its size, the gap in r²SCAN is typically 20 to 40% too narrow, by our tests, and can be under half the real one."]}, "run_times": {"this_property": ["Drawing of randomly displaced supercells: 1 s on 4 vCPUs (Intel Xeon).", "r²SCAN single point, 148 runs: from 8 s (16 atoms, 18 k-points) to 35 s (32 atoms, 2×2×2 k-mesh) on 4 vCPUs, summing to 39 min.", "r²SCAN single point, 6 runs (32 atoms): from 11 s (18 k-points) to 25 s (36 k-points) on 16 vCPUs (AMD EPYC), summing to 1.7 min.", "r²SCAN DFPT permittivity and Born charges with their ground state (4 atoms, 448 k-points, 1,089-point k-mesh for the density and further k-points of its own for the field's response): 2.4 min on 4 vCPUs (AMD EPYC).", "phono3py and FourPhonon, phonon Boltzmann transport with three-phonon scattering and randomly sampled four-phonon processes, after a fit of force constants to given forces (4 atoms, 3,757 three-phonon q-points): 3.4 min on 16 vCPUs (AMD EPYC).", "Together these used 4.1 vCPU-hours."]}}